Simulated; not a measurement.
{"formula": "VNi7Sb2As2", "space_group": "I4/mmm", "property": "Mössbauer parameters", "of": {"nucleus": "121Sb"}, "method": {"name": "r²SCAN", "program": "dft", "known_error": "In our tests its isomer shifts missed 16 measured ones by 0.5 mm/s on average, and its quadrupole couplings missed 83 measured ones of various elements, three of them Sb's, by 10% in the median."}, "notes": ["The parameters are for atoms at rest. Velocities are for the γ ray of 37.13 keV. The coupling is eQVzz, for the ground level's tabulated quadrupole moment Q of −543 mb (Stone, IAEA, INDC(NDS)-0833, 2021).", "The hyperfine field rests on the calculated magnetic order, leaves out its orbital and dipolar parts, and isn't given as a value. At Sb in Pd₂MnSb it was 15% too large (Phys. Rev. C 13, OSTI 7362589).", "The isomer shift is against InSb, from the density at the nucleus by a straight line that is fitted to the measured shifts of 16 sites. In our tests that line put InSb itself at +0.47 mm/s, and not at zero. How well it ranks similar crystals hasn't been tested.", "Spin–orbit coupling is left out, which can move the gradients at and beside Sb. In our tests it moved some heavy elements' by next to nothing, and Bi's in Bi₂Se₃ by over half.", "The gradients are those of the magnetic state, whose order, uneven filling of the orbitals or slight distortion can give a site a gradient or an asymmetry that the structure's symmetry forbids.", "The remaining notes are on the crystal's structure and ground state.", "r²SCAN can give a metal moments that are too large, or that the real one lacks, and can choose the wrong order."], "caution": "Some of these results are doubtful; see the notes after them.", "structure": {"cell": {"a": 3.586, "c": 28.17}, "sites": [["V", "2a", 0, 0, 0], ["Ni", "2b", 0, 0, 0.5], ["Ni", "4e", 0, 0, 0.3044], ["Ni", "8g", 0, 0.5, 0.0611], ["Sb", "4e", 0, 0, 0.2122], ["As", "4e", 0, 0, 0.3861]], "relaxed_in": "r²SCAN", "starting_structure": "a calculated one from the Alexandria database"}, "values": {"sites": {"Sb": {"isomer_shift_mm_per_s": -0.55, "quadrupole_coupling_mm_per_s": -2.05, "Vzz_1e21_V_per_m2": 4.68, "asymmetry": 0, "Vzz_axis": "along c (towards a neighbouring Ni)", "contact_hyperfine_field_T": null}}}, "ground_state": {"method": "r²SCAN", "program": "dft", "energy_above_hull_meV_per_atom": 90, "magnetic_order": "ferromagnetic", "kind_of_order_is_decided_in_this_method": false}, "notes_on_the_results": {"notes": ["At Sb, a coarser mesh of k-points changes the quadrupole coupling by 0.12 mm/s.", "At Sb the calculation gives a contact hyperfine field of +0.7 T, counted as positive along the crystal's net spin moment.", "By Löwdin's projections, Sb's valence shell holds 1.76 s and 3.35 p electrons, of which the p orbital along the axis of Vzz holds 1.09 electrons, and the two across it 1.13 each on average. These counts move charge from anions to cations, so they compare only between sites with like neighbours, and to about 0.03 electron. In our tests an imbalance of under 0.2 electron followed the gradient poorly. In a few test crystals an s electron was worth about −19 mm/s of shift, and a p electron +1.", "The remaining notes are on the crystal's structure and ground state.", "The magnetic order is undecided, since the lowest states are too close to rank with confidence."]}, "run_times": {"this_property": ["r²SCAN single point with electric field gradients, 2 runs (12 atoms, spin-polarised): 44 s (1,323 k-points) and 94 s (484 k-points) on 16 vCPUs.", "r²SCAN single point (12 atoms, 484 k-points, spin-polarised): 73 s on 16 vCPUs (Intel Xeon).", "Together these used 56 vCPU-minutes."]}}